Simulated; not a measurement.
{"formula": "Ta2VRu", "space_group": "P4/mmm", "property": "optical response and colour of a metal", "method": {"name": "r²SCAN", "program": "dft", "known_error": "In our tests on 21 metals, its reflectance near 633 nm missed the measured one by 4 percentage points in the median, but by 19 to 28 in copper, TiN and AuAl₂, and in an earlier test by 38 in VN."}, "notes": ["The spectrum is that of independent particles, without local fields or spin–orbit coupling. The free electrons' damping isn't calculated, but taken as 0.1 eV. The transitions between bands are smeared by 0.1 eV, and their lifetimes, which would smooth peaks and dips, are left out.", "A reflectance is a flat surface's at normal incidence, and the colour is that of its mirror reflection in daylight. They and ε are means over polarisations. The film is free-standing and has that mean ε, and the sunlight is AM1.5G. The sphere is far smaller than the wavelength, and a value for a range is a mean over photon energy. The dip is the lowest clear local minimum from 390 to 750 nm, and its place is only rough.", "The lowest plasmon is taken as the first energy at which ε₁ rises through zero with an ε₂ under 2, or under 5 if that zero is sharp. The strongest peak of energy loss can lie far higher. Over 8 eV ε₁ often grazes zero, so the plasmon can be many eV wide, and another zero could have counted. Its energy hasn't been tested against measurement."], "structure": {"cell": {"a": 3.13, "c": 6.359}, "sites": [["Ta", "2g", 0, 0, 0.2461], ["V", "1c", 0.5, 0.5, 0], ["Ru", "1d", 0.5, 0.5, 0.5]], "relaxed_in": "r²SCAN", "starting_structure": "a calculated one from the Open Quantum Materials Database"}, "values": {"unscreened_plasma_energy_of_free_electrons_eV": 5.15, "least_unscreened_plasma_energy_over_polarisations_eV": 4.35, "polarisation_of_plasmon_and_onset": "across c", "lowest_plasmon_eV": 16.08, "interband_onset_eV": null, "reflectance_percent": {"450 nm": 52, "550 nm": 52, "633 nm": 54, "650 nm": 55}, "permittivity_at_633_nm": {"ε1": 1.3, "ε2": 22}, "dip_in_reflectance": {"wavelength_nm": 520, "reflectance_percent": 51}, "interband_ε2": {"0.5 eV": 62, "0.75 eV": 51, "1 eV": 47, "1.25 eV": 39, "1.5 eV": 30, "2 eV": 21, "3 eV": 22, "5 eV": 14}, "colour_CIELAB": {"L*": 77, "a*": 2, "b*": 0, "C*": 2}, "sunlight_absorbed_by_an_opaque_piece_percent": 39, "daylight_through_a_10_nm_film_percent": 21, "width_of_hyperbolic_range_eV": 0.0, "absorption_of_a_small_sphere_in_water_um2_per_um3": {"400 to 700 nm": 11, "700 to 1350 nm": 4.2}, "mean_interband_ε2_from_800_to_2500_nm": 45}, "ground_state": {"method": "r²SCAN", "program": "dft", "energy_above_hull_meV_per_atom": 0, "magnetic_order": "none"}, "notes_on_the_results": {"notes": ["The free electrons' plasma energy is 5.15 eV (5.5 across c and 4.3 along c). The plasmon is given for light polarised across c, where the crystal conducts best. That polarisation's ε₁ first rises through zero at 1.93 eV, but with an ε₂ of 21 that is too damped to count as a plasmon. The lowest zero that is sharp, or has little loss, is the plasmon at 16.08 eV.", "For light polarised across c, the ε₂ of the transitions between bands is already over 1 at 0.3 eV, the lowest energy that is looked at, so no onset is given. A clear window, in which it stays under 1 just above the plasmon, is looked for only where the plasmon lies under 5 eV.", "The absorption of a small sphere of it in water has no strong, clear peak between 0.5 and 5 eV, but rises to 39 μm² per μm³ by 5 eV. The sphere's plasmon needs ε₁ near −3.5 and a small ε₂.", "From 0.96 eV to 1.43 eV, ε₁ is negative for one polarisation and positive for another, and that is the widest of several such stretches. But to count as hyperbolic it has to be larger in size than ε₂ in both, and no such range is 0.05 eV wide. Within that stretch it comes nearest at 1.16 eV, where ε is −16 + 47i across c and 10 + 39i along c.", "The remaining notes are on the crystal's structure and ground state.", "An estimate puts this formula's other structure higher. It rests on a stored DFT result in the DFT code's r²SCAN+rVV10, shifted by a fit to the scale of the DFT code's r²SCAN. Only the shift depends on a structure that a learned potential relaxed."]}, "run_times": {"this_property": ["r²SCAN single point with independent-particle optics (4 atoms, 968 k-points, 484-point k-mesh for the optics, 68 bands, k·p interpolation between the k-points): 37 s on 4 vCPUs (AMD EPYC)."]}}